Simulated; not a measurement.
{"formula": "Mg4SnBi", "space_group": "C2/m", "property": "relaxed structure and formation energy", "method": {"name": "r²SCAN", "program": "our DFT code", "known_error": "On alloys and other crystals with few anions or none in our tests, it missed measured formation enthalpies by 0.05 eV per atom and volumes by 1.5% on average. Its competing phases and elements may have used any of our builds. Put on one zero, their energies agreed within 0.13 meV per atom in nine of ten, but about one magnetic run in fifty ended in another state."}, "notes": ["The values with spin–orbit coupling rest on a further run, with no atom moved. All the others leave it out. In our tests on six compounds, our DFT code and VASP differed by 0.01 eV per atom on average in the coupling's effect on the formation energy.", "The hull is built from a list of measured and predicted phases of these elements, in the same method. Most of those were relaxed by a learned potential and then loosely by DFT, which in a few left the potential's cell as it was.", "Without spin–orbit coupling, which lowers free atoms of Tl, Pb, Bi and Po, the cohesive energy is too high.", "The states at the Fermi level are averaged over about 0.1 eV.", "The formation energy is relative to hcp Mg, grey Sn and rhombohedral Bi.", "Our list of phases has no other structure of this formula, so none was compared.", "r²SCAN puts grey tin, the reference for Sn, about 0.1 eV per atom too far below white tin, the metal (against the real difference in Mehl et al., arXiv:2010.07168). So a metal's formation energy can be about 0.1 eV too high for each Sn atom, as our fit to measured intermetallics also finds, with a wide scatter. That changes its energy above the hull only where elemental Sn is a competing phase."], "structure": {"cell": {"a": 6.84, "b": 6.734, "c": 7.147, "beta": 94.3}, "sites": [["Mg", "8j", 0.2487, 0.2383, 0.7652], ["Sn", "2a", 0, 0, 0], ["Bi", "2d", 0, 0.5, 0.5]], "relaxed_in": "r²SCAN", "before_relaxation": {"source": "a calculated one from the Alexandria database", "space_group": "C2/m", "cell": {"a": 6.913, "b": 6.792, "c": 7.204, "beta": 94.14}, "sites": [["Mg", "8j", 0.2495, 0.238, 0.766], ["Sn", "2a", 0, 0, 0], ["Bi", "2d", 0, 0.5, 0.5]]}}, "values": {"formation_energy_eV_per_atom": -0.177, "energy_above_hull_meV_per_atom": 89, "cohesive_energy_eV_per_atom": 2.24, "band_gap_eV": 0.0, "states_at_fermi_level_per_eV_per_atom": 0.37, "unenhanced_sommerfeld_coefficient_mJ_per_K2_per_mol_of_atoms": 0.87, "density_g_per_cm3": 4.3, "volume_Å3_per_atom": 27.36, "magnetic_order": "none", "formation_energy_with_spin_orbit_eV_per_atom": -0.16, "band_gap_with_spin_orbit_eV": 0.0, "states_at_fermi_level_with_spin_orbit_per_eV_per_atom": 0.37, "dimensions_of_bonding": 3, "is_polar": false, "nearest_neighbours_Å": {"Mg–Sn": 2.91, "Mg–Bi": 3.02}, "neighbours": {"Mg": "2 Sn at 2.91 and 2.95 Å, 2 Bi at 3.02 and 3.10 Å and 5 Mg at 3.21 to 3.53 Å", "Sn": "8 Mg (4 at 2.91 and 4 at 2.95 Å) [cube]", "Bi": "8 Mg (4 at 3.02 and 4 at 3.10 Å) [cube]"}, "lowest_mixture_of_other_formulas": [{"formula": "Mg2Sn", "space_group": "Fm-3m", "share_of_atoms": 0.5, "formation_energy_eV_per_atom": -0.26, "structure_is_from": "the Materials Project"}, {"formula": "Mg3Bi2", "space_group": "Ia-3", "share_of_atoms": 0.417, "formation_energy_eV_per_atom": -0.324, "structure_is_from": "the Materials Project"}, {"formula": "Mg", "share_of_atoms": 0.083}], "energy_above_that_mixture_meV_per_atom": 89}, "notes_on_the_results": {"notes": ["DFT reaches this structure both by itself and after a learned potential has taken the relaxation's first steps. No distortion of lower symmetry was looked for, except any that an order of spins or orbitals brings, so the crystal may be unstable against one.", "No moments survive from a start with parallel spins. The first, coarse run had moments, which died in the relaxation."]}, "run_times": {"relaxation_and_ground_state": ["The learned potential PET-MAD, first guess at the structure, which DFT may not use (6 atoms): 12 s on 4 vCPUs (Intel Xeon).", "Our DFT code, r²SCAN single point, 5 runs (6 atoms): from 8 s (192 k-points, light settings) to 20 s (576 k-points) on 4 vCPUs (AMD EPYC), summing to 69 s.", "Our DFT code, r²SCAN relaxation, 4 runs (6 atoms): from 10 s (96 k-points, spin-polarised, 5 steps) to 17 s (576 k-points, 6 steps) on 16 vCPUs (AMD EPYC), summing to 55 s.", "Our DFT code, r²SCAN single point with band energies (6 atoms, 256 k-points, bands at 392 k-points): 8 s on 16 vCPUs (AMD EPYC).", "Our DFT code, r²SCAN single point with density of states (6 atoms, 108 k-points, 864-point k-mesh for the density of states): 9 s on 16 vCPUs (AMD EPYC).", "Our DFT code, r²SCAN+SOC single point with density of states (6 atoms, 108 k-points, 864-point k-mesh for the density of states): 20 s on 16 vCPUs (AMD EPYC).", "Together these used 30 vCPU-minutes."]}}